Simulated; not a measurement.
{"formula": "Zr3(AsO4)4(O2)2", "space_group": "P-1", "property": "band gap", "method": {"name": "HSE06, without phonons or spin–orbit coupling", "program": "dft", "known_error": "We have no test on such magnets, and in our tests on 44 magnetic insulators of 3d metals HSE06 missed the measured gap by 0.7 eV on average."}, "notes": ["Coordinates of k are in the reciprocal axes of the conventional cell.", "The remaining notes are on the crystal's structure and ground state.", "r²SCAN can choose the wrong magnetic order, or give one to a crystal that really has none."], "structure": {"cell": {"a": 5.564, "b": 8.879, "c": 9.444, "alpha": 111.51, "beta": 90.56, "gamma": 90.64}, "sites": [["Zr", "1a", 0, 0, 0], ["Zr", "2i", 0.2748, 0.7251, 0.4235], ["As", "2i", 0.2065, 0.3115, 0.3444], ["As", "2i", 0.2393, 0.1339, 0.7073], ["O", "2i", 0.0236, 0.2626, 0.704], ["O", "2i", 0.0712, 0.6738, 0.5866], ["O", "2i", 0.182, 0.0812, 0.8601], ["O", "2i", 0.1955, 0.1546, 0.1732], ["O", "2i", 0.2363, 0.9674, 0.5506], ["O", "2i", 0.2647, 0.6471, 0.9335], ["O", "2i", 0.2856, 0.79, 0.96], ["O", "2i", 0.2869, 0.4754, 0.3074], ["O", "2i", 0.4101, 0.2716, 0.4557], ["O", "2i", 0.4905, 0.7742, 0.2637]], "relaxed_in": "r²SCAN", "starting_structure": "a calculated one from the Alexandria database"}, "values": {"band_gap_eV": 3.15, "gap_type": "direct", "valence_top_at": "zone-boundary point k = (0.5, −0.5, 0.5)", "conduction_bottom_at": "zone-boundary point k = (0.5, −0.5, 0.5)", "least_direct_gap_eV": 3.15, "sizes_of_the_largest_moments_within_atomic_spheres_μB": {"O": 0.64}}, "ground_state": {"method": "r²SCAN", "program": "dft", "energy_above_hull_meV_per_atom": 74, "band_gap_eV": 1.64, "magnetic_order": "antiferromagnetic"}, "notes_on_the_results": {"notes": ["The conduction bands are as low at the zone-boundary point k = (0.5, 0, −0.5), to within 0.01 eV."]}, "run_times": {"this_property": ["HSE06 single point (27 atoms, 16 k-points, spin-polarised): 55 s on 16 vCPUs (AMD EPYC)."]}}